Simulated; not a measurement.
{"material": "amorphous Si₂₅Ge₂₂Te₅₃", "nominal_atomic_percent": {"Ge": 22.0, "Si": 25.0, "Te": 53.0}, "how_its_cells_were_made": "A learned potential (a NEP) cooled 6 melts of about 100 atoms (starting temperature 1200 K) at 0.7 K/ps, under 0.3 GPa, and another, PET-MAD, annealed them. VASP, in r²SCAN+rVV10 without spin, then relaxed each glass's atoms and volume at 0 K. The melts were cooled under a load, which was chosen to bring six trial glasses near their measured densities. So fast a quench leaves more disorder than a real glass has, and the composition may really crystallise or unmix.", "cell": "Number 2 of 6. One cell's values scatter about the glass's.", "atoms_in_the_cell": {"Ge": 22, "Si": 25, "Te": 53}, "structure": {"method": "A learned potential's quench, last relaxed in r²SCAN+rVV10 by our DFT code.", "cubic_cell_side_angstrom": 14.771, "positions_angstrom": {"Ge": [[11.22, 9.05, 8.02], [1.54, 11.82, 1.0], [2.97, 14.01, 4.49], [8.36, 5.11, 12.32], [10.74, 14.6, 9.04], [8.2, 14.21, 2.27], [4.3, 4.6, 0.7], [4.8, 7.99, 14.62], [2.81, 1.68, 5.16], [10.06, 0.18, 6.55], [2.82, 7.68, 11.28], [4.78, 2.71, 6.29], [4.15, 2.76, 8.67], [4.01, 11.49, 13.47], [1.8, 5.81, 3.64], [8.07, 14.27, 12.83], [10.94, 13.16, 11.05], [6.93, 4.41, 0.86], [0.15, 13.29, 9.2], [4.15, 0.17, 8.72], [14.05, 6.72, 10.72], [1.76, 3.62, 9.24]], "Si": [[3.44, 9.39, 6.42], [2.41, 7.58, 7.58], [0.48, 0.9, 0.61], [4.04, 14.37, 2.32], [11.12, 12.52, 4.1], [14.3, 5.75, 2.68], [9.83, 7.11, 8.31], [7.03, 5.4, 6.89], [13.62, 3.78, 1.58], [11.08, 10.32, 4.92], [10.89, 5.35, 9.42], [9.88, 3.39, 8.59], [10.95, 12.86, 0.02], [6.28, 7.33, 7.97], [3.15, 11.51, 7.49], [12.45, 11.37, 11.56], [3.05, 7.75, 2.76], [1.8, 0.21, 8.95], [10.0, 5.53, 1.59], [13.8, 0.01, 2.22], [5.12, 13.25, 10.13], [11.65, 13.7, 2.1], [2.78, 0.83, 0.76], [11.38, 7.1, 2.65], [7.6, 3.42, 8.04]], "Te": [[2.24, 8.36, 0.42], [7.14, 1.59, 6.33], [4.28, 11.96, 1.47], [1.56, 13.9, 13.88], [9.55, 10.72, 6.93], [0.72, 12.04, 6.97], [1.54, 5.37, 11.59], [5.25, 13.78, 12.61], [11.48, 4.0, 0.29], [0.16, 11.69, 11.28], [6.05, 9.79, 13.27], [4.16, 6.44, 9.1], [6.27, 3.12, 10.17], [3.99, 2.4, 14.02], [10.23, 1.02, 2.29], [13.24, 0.46, 9.59], [0.85, 8.59, 9.29], [9.85, 9.05, 3.07], [13.46, 2.12, 3.55], [0.84, 1.64, 7.0], [5.9, 9.01, 6.09], [2.17, 9.65, 4.23], [6.16, 1.01, 2.46], [12.12, 10.76, 14.03], [12.4, 13.87, 5.76], [13.25, 5.33, 8.55], [8.31, 6.61, 14.72], [13.48, 7.75, 1.37], [9.95, 1.83, 10.57], [1.79, 1.59, 11.05], [5.55, 7.68, 2.36], [4.98, 13.24, 6.73], [2.59, 3.33, 3.07], [11.6, 9.2, 10.6], [12.46, 5.66, 4.45], [11.25, 2.57, 6.68], [1.22, 5.82, 6.21], [7.93, 8.1, 9.69], [14.67, 2.97, 14.17], [5.25, 5.02, 5.16], [8.52, 12.57, 4.25], [8.32, 12.52, 0.21], [11.07, 5.46, 11.89], [3.67, 11.15, 9.95], [0.58, 13.1, 3.31], [8.1, 2.85, 13.86], [9.15, 6.44, 5.96], [11.29, 14.73, 13.17], [8.41, 4.33, 3.12], [5.0, 5.9, 13.14], [8.61, 11.92, 11.43], [13.0, 9.18, 6.11], [7.27, 12.76, 8.93]]}}, "density": {"method": "The volume that VASP's r²SCAN+rVV10 gave after the learned potential's quench.", "known_error": "It was about 4% under the measured density in 32 chalcogenide glasses and films.", "g_per_cm3": 4.67}, "thermal_conductivity": {"method": "Calculated by the harmonic theory of Allen and Feldman, in r²SCAN+rVV10 without spin, by our plane-wave PAW DFT code. That relaxed the cell's atoms again at its volume, to 0.003 eV/Å, and found its force constants by perturbation theory, at 300 eV and Γ. They were interpolated to 4×4×4 wavevectors, with the long-ranged forces of the Born charges. A mode's diffusivity sums its couplings to the others by the heat flux, and we gave that sum's delta function a Gaussian's standard deviation of 0.37 meV, which is four spacings of the lower half of the modes. The modes have Bose–Einstein statistics, and the structure is frozen at every temperature. Anharmonicity, the long free paths of sound waves, any electrons' heat and a film's interfaces are left out.", "known_error": "It usually reads low, and it failed its check on changes. For about 35 chalcogenide glasses and films at room temperature, it gave a median of about 0.75 of the measured value, and 0.6 to 1.15 for eight in ten. Most bulk selenides read about 0.7, as did Ge₂Sb₂Te₅, the best-measured film, while one laboratory's films and two Te-rich glasses mostly read high. It followed the changes among bulk Ge–Ga–Se glasses, but among like tellurides it did worse than assuming none. Other temperatures are unchecked, and many such glasses soften or crystallise below 600 K.", "at_300_k_w_per_m_k": 0.137, "along_x_y_and_z_at_300_k_w_per_m_k": [0.153, 0.136, 0.123], "by_temperature_w_per_m_k": {"100 K": 0.126, "150 K": 0.132, "200 K": 0.135, "250 K": 0.136, "300 K": 0.137, "400 K": 0.138, "500 K": 0.138, "600 K": 0.139}}, "dielectric_response": {"method": "Perturbation theory in r²SCAN+rVV10 by our DFT code, on one shifted k-point, with the ions' part from the harmonic modes at Γ. One soft mode can dominate that part in a cell.", "known_error": "These weren't checked against measurements, and defect levels in a quenched cell's gap can inflate them. In 99 chalcogenide cells the electronic constant was a median 6% above that of a method in VASP, and the static one 9%. In this cell, the program warned that the k-points may be too few for this response.", "electronic_dielectric_constant": 11.8, "static_dielectric_constant": 16.9, "mean_born_charges_e": {"Ge": 1.64, "Si": 1.32, "Te": -1.3}}, "run_times": ["r²SCAN+rVV10 relaxation, perturbation theory with a field and Allen–Feldman sums in our DFT code (100 atoms): 927 s on 16 vCPUs (AMD EPYC)."]}